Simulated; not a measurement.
{"step": "SiH3OH* → SiH3* + OH*", "face": "Ru(0001)", "about": "Part of a network of reactions for the thermal atomic layer deposition of Ru on itself. The slab was cut from the crystal at rev-vdW-DF2's lattice (a = 2.711, c = 4.276 Å), and is 6.4 Å thick, with its lowest 50% of atoms held. In rev-vdW-DF2's tests of this slab with Cl, CO and an adatom, a finer k-mesh than the energies' moved an energy of adsorption by up to 0.01 eV (0.5%), a wider cell (where the site was the same) by 0.01 eV (0.6%), and more held layers by 0.07 eV (3.3%), where the percentages are of those energies' mean size.", "method": "Plane-wave PAW DFT in our DFT code. rev-vdW-DF2 made the structures and vibrations, from starts that learned potentials proposed, and r²SCAN+rVV10, optB88-vdW and RPBE are single points on those structures. optB88-vdW is close kin to rev-vdW-DF2, so their agreement shows little, and RPBE has no dispersion, so it binds large fragments too weakly. A star marks what is adsorbed. Each fragment is alone in its cell on a clean face, where a film that grows is crowded and rough. Energies are electronic, with no zero-point energy unless they say so. The slab is Ru64, with its lowest 32 atoms held, in a cell of 1.02 nm² by 22.5 Å, with a dipole correction. Its k-mesh is 2×2 shifted for structures and 3×3 shifted for energies, which are extrapolated from a Gaussian smearing of 0.2 eV. Each energy had a search for lower electronic states. rev-vdW-DF2's also tested for a magnet, and the other methods have spin only where it found one. Wavenumbers are with the slab held still, so by the reduced mass the stretch of a bond to one of its atoms is too low, by up to about half where that atom is much the lighter. Reactants and products are each at their lowest found, and apart, from runs that aren't among those timed here. For a metal complex that any cycle doses, a whole silane, H2, O2, O3 and N2O, that is only among the forms in which it lands from the gas. Free molecules and solids were relaxed in rev-vdW-DF2 too, in cells and meshes of their own, and each method has one cutoff for them and the slab. Atoms count as bonded within 1.22 times the sum of their covalent radii plus 0.1 Å, and hollows of different stacking aren't told apart.", "search": "The learned potential PET-MAD began 18 scans and 40 guesses with the bonds half made, and refined the lowest, which it also tried at 24 other places. Another learned potential climbed from 32 copies of the lowest tops. DFT tried 3 of the lowest paths, and a lower one may exist. Moves between sites and conformers are taken to be faster than the step. One calculator jumped between all these structures, which is the likely cause of any warning on its trajectory's energy.", "known_errors": ["Against 15 barriers of small molecules on Ru, Rh, Ir and NiAl, derived from measurements (three are those of functionals that match molecular beams, one of them RPBE), the mean absolute error was 0.41 eV (46% of the mean size) in rev-vdW-DF2, 0.50 (55%) in r²SCAN+rVV10, 0.35 (39%) in optB88-vdW and 0.16 (18%) in RPBE. On average rev-vdW-DF2 put the 7 from the gas 0.56 eV (77%) too low, the 5 splittings on the surface 0.29 eV (31%) too low and the 3 recombinations 0.28 eV (22%) too high. In rev-vdW-DF2, 29 differences between them of over 0.2 eV (0.87 on average) were 58% off, and 86% had the right sign. So rev-vdW-DF2 missed our pass mark (0.2 eV and 25%, with differences under 50% off and 85% right in sign). RPBE met it. Trends between faces are barely tested. No measured case had a halogen, a precursor or a large ligand, or was on Mo or a silicide.", "A random 162 steps were searched again on PET-MAD alone, about three times as hard and from another seed. In rev-vdW-DF2 its top was over 0.1 eV lower (about 14% of a typical barrier) in 24, and that much higher in 11. Only 10 of the lower ones were converged saddles that lead to the products, and those were at most 0.5 eV lower.", "As a test of the program alone, VASP made r²SCAN+rVV10 single points on the same structures for 1099 steps of smaller fragments without spin. Its barriers differed from our DFT code's by a mean 0.004 eV (0.6% of their mean size), and by at most 0.03."], "outcome": "On the lowest proposed path DFT couldn't converge this step's saddle, so the barrier is only an estimate, which may be too high or too low. The top is no stationary point: DFT relaxed it with its reacting coordinates held where PET-MAD's path was highest, and with springs on any other bond within the adsorbate that was about to part. ", "in_rev-vdW-DF2": {"apart": {"OH*": "O to 3 Ru", "SiH3*": "Si to 3 Ru; H to 1 Ru (×2)"}, "at_the_top": {"bonds_to_the_slab_Å": {"O1–Ru(s)": [2.1], "Si3–Ru(s)": [2.36, 2.37, 2.4], "H5–Ru(s)": [1.69], "H6–Ru(s)": [1.71]}, "own_bonds_Å": {"O1–H2": 0.98, "Si3–H4": 1.49, "Si3–H5": 1.77, "Si3–H6": 1.77}, "bader_charge_e": -0.15, "bader_charges_e": {"O1": -1.06, "H2": 0.54, "Si3": 1.71, "H4": -0.61, "H5": -0.36, "H6": -0.37}, "work_function_eV": {"clean": 5.3, "with_it": 4.84}, "d_band_centre_of_the_bonded_atoms_when_clean_eV": -1.46, "largest_move_of_a_slab_atom_Å": 0.12, "wavenumbers_cm-1": "232i 85 172 205 275 322 355 417 540 591 661 716 872 909 1682 1725 2167 3586", "structure_Å": "O1 0.00 0.00 1.94; H2 -0.02 -0.83 2.46; Si3 2.33 0.50 1.78; H4 2.29 0.38 3.26; H5 3.96 -0.20 1.74; H6 2.26 2.27 1.79; Ru(s) 0.87 -0.33 0.06; Ru(s) 3.75 -0.31 0.07; Ru(s) 2.31 2.16 0.09"}}, "notes": ["SiH3OH* has no energy, as it relaxed to SiOH* + 3 H*."], "doubts": ["Some of these results are doubtful; see the notes after them."], "notes_on_the_results": {"doubts": ["On PET-MAD the molecule broke as it landed in 36 of 40 tries, so it probably also has a faster way to split than this one."]}, "run_times": ["a search for a fragment's poses with the learned potential PET-MAD (70 atoms): 344 s on 16 vCPUs (AMD EPYC).", "a search for a step's saddles with the learned potential PET-MAD (70 atoms): 828 s on 16 vCPUs (AMD EPYC).", "rev-vdW-DF2 search for a saddle and its ends in our DFT code, with the learned potential PET-MAD choosing the steps (70 atoms): 762 s on 16 vCPUs (AMD EPYC).", "rev-vdW-DF2 relaxation of a slab in our DFT code (64 atoms): 29 s on 16 vCPUs (AMD EPYC).", "rev-vdW-DF2 single point on a slab in our DFT code, with a search for lower electronic states, 3 runs (64 to 70 atoms): 16 to 318 s each on 16 vCPUs (AMD EPYC).", "r²SCAN+rVV10 single point on a slab in our DFT code, with a search for lower electronic states, 2 runs (64 to 70 atoms): 130 to 174 s each on 16 vCPUs (AMD EPYC).", "optB88-vdW single point on a slab in our DFT code, with a search for lower electronic states, 2 runs (64 to 70 atoms): 32 to 65 s each on 16 vCPUs (AMD EPYC).", "RPBE single point on a slab in our DFT code, with a search for lower electronic states, 2 runs (64 to 70 atoms): 24 to 47 s each on 16 vCPUs (AMD EPYC).", "searches for saddles and their ends with a learned potential, and not DFT (70 atoms): 13 s on one shared H100.", "rev-vdW-DF2 force constants of an adsorbate by finite differences in our DFT code (70 atoms): 614 s on 16 vCPUs (AMD EPYC)."]}